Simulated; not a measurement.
{"formula": "K3Ag2VCl9", "space_group": "P-3m1", "property": "band gap", "method": {"name": "HSE06, without phonons or spin–orbit coupling", "program": "dft", "known_error": "In our tests HSE06 and r²SCAN disagreed on which magnets are half-metals, as on Co₂MnSi and Co₂FeSi, and we have no test of one spin's gap against measurement."}, "notes": ["HSE06 exaggerates a metal's splitting of the spins, and can make a half-metal of one that really has no such gap, or no moments.", "The calculation keeps the crystal's symmetry, so it could miss a gap that needs orbitals or charges to order, or atoms to pair.", "The remaining notes are on the crystal's structure and ground state.", "r²SCAN+U+rVV10 can choose the wrong magnetic order, or give one to a crystal that really has none."], "caution": "The crystal's structure or ground state is in some doubt; see the notes after the results.", "structure": {"cell": {"a": 7.094, "c": 8.755}, "sites": [["K", "1a", 0, 0, 0], ["K", "2d", "1/3", "2/3", 0.3166], ["Ag", "2d", "1/3", "2/3", 0.832], ["V", "1b", 0, 0, 0.5], ["Cl", "3e", 0.5, 0, 0], ["Cl", "6i", 0.1593, 0.8407, 0.6556]], "relaxed_in": "r²SCAN+U+rVV10 (U = 1 eV on V)", "starting_structure": "a calculated one from the Alexandria database"}, "values": {"band_gap_eV": 0.0, "gap_of_one_spin_eV": 2.34, "sizes_of_the_largest_moments_within_atomic_spheres_μB": {"V": 1.77, "Ag": 0.2, "Cl": 0.14}}, "ground_state": {"method": "r²SCAN+U+rVV10", "program": "dft", "energy_above_hull_meV_per_atom": 39, "band_gap_eV": 0.0, "magnetic_order": "ferromagnetic"}, "notes_on_the_results": {"notes": ["It is a half-metal in HSE06: the majority spin has a gap of 2.34 eV, with the Fermi level about 0.6 eV above the gap's lower edge.", "In r²SCAN+U+rVV10 it is a half-metal too.", "The remaining notes are on the crystal's structure and ground state.", "The ground state's Fermi level lies about 0.3 eV below a gap of about 0.8 eV, with 1 hole between them for every 15 atoms.", "The crystal comes out as a metal with its U, which suits insulators: a U favours moments, and an order of charges or orbitals that would open a gap can be missed."]}, "run_times": {"this_property": ["HSE06 single point with band energies (15 atoms, 36 k-points, bands at 4 k-points, spin-polarised): 1.8 min on 16 vCPUs (Intel Xeon).", "HSE06 single point with band energies (15 atoms, 36 k-points, bands at 4 k-points, spin-polarised): 78 s on 32 vCPUs (Intel Xeon).", "PBEsol+U single point, 2 runs (15 atoms, 9 k-points, spin-polarised): 7 to 8 s each on 4 vCPUs (Intel Xeon).", "PBEsol+U search for the lowest filling of the orbitals (15 atoms, 9 k-points, spin-polarised, light settings): 30 s on 4 vCPUs (Intel Xeon).", "Together these used 74 vCPU-minutes."]}}